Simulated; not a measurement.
{"material": "GdB₂ on ZnO(000-1)", "family": "contacts to zinc oxide and gallium oxide", "design": {"semiconductor": "ZnO", "face": "(000-1)", "contact": "GdB2"}, "name": "GdB₂ on ZnO(000-1)", "semiconductor": "ZnO", "semiconductor_face": "(000-1)", "contact": "GdB2", "contact_structure": "relaxed from COD 1510702", "contact_space_group": "P6/mmm", "spin": "none, so any magnetic order is left out", "terminating_element": null, "segregated_element": null, "method": "Periodic cells of alternating semiconductor and contact, each with two interfaces and its own orientation of the contact, which takes the strain. The learned potential PET-MAD chose each cell's endings and arrangement. Our DFT code then relaxed all but the semiconductor's middle in r²SCAN (PAW, 480 eV). A barrier joins r²SCAN's Fermi level to the bulk's HSE06 band edges through the electrostatic potential in that middle, with spin–orbit coupling in the valence edge. It is the named face's, and the interface energy is the mean of that face's and the opposite one's. The interface energy is against the bulk semiconductor and the strained contact, whose strain energy is the learned potential's, at the chemical potentials given, which are in the middle of any range that is left free, and against the pure element for any added atoms. That with no reservoir has each cell at the potentials that favour it least, of those that the two crystals allow. A relaxation has settled once its forces are under 0.12 eV/Å and the next step promises under 0.03 eV, or once they are under 0.35 eV/Å and two steps have gained under 0.03 eV.", "check_against_measurements": {"summary": "This method failed its comparison with measurements on such contacts. Against published electron barriers of 28 contacts on ZnO and β-Ga₂O₃, it was 0.57 eV off (root mean square), and 0.28 eV too low on average. The difference between two contacts was 0.75 eV off, which is worse than the 0.25 eV of predicting none, as it makes barriers vary with the metal far more than measured ones do. Compounds and interface energies are unchecked. That comparison came before the search was made to favour stoichiometric faces, and a rerun of most of its cases was still worse than predicting none. The calculated gaps of ZnO and β-Ga₂O₃ are only 2.50 and 4.19 eV, against a measured 3.35 (as quoted in Allen's thesis, University of Canterbury, 2008) and 4.88 (as quoted by Mock et al., Physical Review B 96, 245205, 2017), so hole barriers are probably too low. So these values are this method's, and aren't known to be a real contact's.", "properties": {}}, "known_limit": "Where our DFT code holds a lanthanide's 4f shell in the core, it uses pslibrary's PAW files with an added f projector. That projector was set by agreement with VASP, so a repeat in VASP isn't wholly independent.", "notes": ["on this polar face the barrier is rough, as the potential's slope in the semiconductor's middle is followed in a straight line to the face", "the 4f electrons of Gd are held in the core, as for a trivalent atom", "every interface is clean and at 0 K; the search lets the outer 3 to 4 Å of each crystal mix, which for a reactive metal can take up most or all of the contact, as that may be only 11 Å thick", "the search is short and can miss the lowest arrangement, and the barriers have no image lowering or band bending", "the k-mesh is shifted to leave out the zone's centre, so states at a band's very edge aren't sampled; a negative barrier means that the Fermi level lies in the band, and its size is rough", "VASP supplied the band edges' small steps from the k-mesh to the true extrema, and the spin–orbit shift", "the learned potential was given Y in place of Gd", "in choosing the cells, any more or less O than a stoichiometric face has was priced at whichever end of the semiconductor's range of chemical potentials favours it least", "the search could add or remove outer atoms, so the element that meets the contact needn't be the one that usually ends this face"], "caution": "Some of these results are doubtful; see the notes after them.", "electron_barrier_eV": 0.09, "hole_barrier_eV": 2.41, "hse06_band_gap_eV": 2.5, "interface_energy_J_per_m2": -4.48, "interface_energy_with_no_reservoir_J_per_m2": -1.04, "values_are": "means over the cells", "cells_without_a_result": 0, "barrier_standard_error_eV": 0.27, "barrier_standard_error_is": "from the 0.27 eV by which such a contact's cells usually scatter", "chemical_potentials_against_the_elements_eV": {"Zn": -1.64, "O": -1.64, "Gd": -0.86, "B": -0.43}, "cells": [{"contact_face": "(0001)", "contact_strains_percent": [-2.2, -2.2], "area_angstrom2": 27.3, "formula": "B18Gd15O31Zn27", "electron_barrier_eV": 0.09, "hole_barrier_eV": 2.41, "interface_energy_J_per_m2": -4.48, "rough_electron_barrier_at_the_opposite_face_eV": -0.52, "depth_of_the_deepest_atom_whose_bonding_differs_from_the_bulks_angstrom": 5.5, "k_mesh": [6, 6, 1], "largest_force_eV_per_angstrom": 0.111, "relaxation_settled": true, "thickest_mixed_layer_angstrom": 2.6, "contact_atoms": 33, "contact_atoms_over_3.6_angstrom_from_the_semiconductors": 18, "structure_from_the_learned_potential": {"lattice_angstrom": [[4.858, 2.805, 0.0], [-4.858, 2.805, 0.0], [3.292, 1.718, 42.046]], "species": ["B", "B", "B", "B", "B", "B", "Gd", "Gd", "Gd", "O", "O", "O", "Gd", "Gd", "O", "O", "O", "Zn", "Zn", "Zn", "O", "O", "O", "Zn", "Zn", "Zn", "Zn", "Zn", "Zn", "O", "O", "O", "Zn", "Zn", "Zn", "O", "O", "O", "Zn", "Zn", "Zn", "O", "O", "O", "Zn", "Zn", "Zn", "O", "O", "O", "Zn", "Zn", "Zn", "O", "O", "O", "Zn", "Zn", "Zn", "O", "O", "O", "Zn", "Zn", "O", "Gd", "Zn", "O", "O", "O", "Gd", "Gd", "Gd", "B", "B", "B", "B", "B", "B", "Gd", "Gd", "Gd", "B", "B", "B", "B", "B", "B", "Gd", "Gd", "Gd"], "cartesian_positions_angstrom": [[1.629, 1.406, -18.012], [0.017, 4.212, -18.012], [-1.605, 1.399, -18.011], [-1.604, 3.274, -17.968], [0.015, 0.468, -17.948], [1.634, 3.273, -17.951], [-0.007, 2.361, -16.099], [-3.196, 2.351, -16.101], [3.246, 2.311, -16.1], [-1.617, 1.281, -14.647], [-4.729, 1.459, -14.649], [1.529, 1.477, -14.648], [1.638, 3.287, -13.06], [0.006, 0.464, -13.191], [-3.841, 2.033, -11.709], [0.581, 1.973, -11.756], [-1.57, 0.216, -11.708], [-1.284, 1.863, -10.662], [1.976, 0.955, -10.8], [-0.505, 4.179, -10.656], [1.57, 1.325, -8.907], [-0.113, 4.271, -8.675], [-1.52, 1.43, -8.688], [0.132, 2.358, -7.966], [-3.246, 2.257, -8.404], [-1.795, -0.444, -7.996], [-1.584, 2.825, -5.398], [-0.031, 0.025, -5.37], [1.613, 2.782, -5.855], [1.624, 0.92, -4.943], [-1.668, 0.942, -4.94], [0.046, 3.751, -4.936], [1.619, 0.935, -2.929], [-1.619, 0.935, -2.929], [0.0, 3.74, -2.929], [-1.619, 2.805, -2.296], [0.0, 0.0, -2.296], [1.619, 2.805, -2.296], [-1.619, 2.805, -0.316], [0.0, 0.0, -0.316], [1.619, 2.805, -0.316], [1.619, 0.935, 0.316], [-1.619, 0.935, 0.316], [0.0, 3.74, 0.316], [1.619, 0.935, 2.296], [-1.619, 0.935, 2.296], [0.0, 3.74, 2.296], [-1.619, 2.805, 2.929], [0.0, 0.0, 2.929], [1.619, 2.805, 2.929], [-1.616, 2.809, 4.907], [0.006, -0.011, 4.912], [1.605, 2.8, 4.886], [1.622, 0.944, 5.542], [-1.633, 0.926, 5.514], [0.007, 3.73, 5.567], [3.194, 3.714, 7.459], [1.629, 0.967, 7.504], [0.015, 3.725, 7.543], [-4.856, 2.817, 8.043], [-1.64, 2.787, 8.091], [1.634, 2.793, 8.331], [-0.214, 0.27, 9.997], [-1.47, 2.446, 10.031], [-0.32, 3.993, 10.525], [1.462, 2.936, 10.566], [-3.162, 2.958, 11.708], [1.69, 3.088, 12.92], [0.19, 0.33, 13.099], [-1.679, 3.12, 13.135], [0.057, 4.026, 14.157], [-1.55, 1.215, 14.181], [1.682, 1.285, 14.429], [-3.174, 2.172, 16.213], [0.037, 2.193, 16.216], [3.331, 2.19, 16.217], [1.682, 3.144, 16.251], [0.053, 0.306, 16.274], [-1.546, 3.112, 16.28], [1.682, 1.256, 18.188], [-1.558, 1.25, 18.19], [0.066, 4.056, 18.188], [0.066, 0.318, 20.141], [1.685, 3.123, 20.142], [-1.554, 3.123, 20.141], [-3.172, 2.187, 20.14], [3.306, 2.186, 20.141], [0.066, 2.186, 20.141], [1.684, 1.253, 22.096], [-1.555, 1.254, 22.098], [0.065, 4.058, 22.098]]}, "structure_relaxed_in_r2scan": {"lattice_angstrom": [[4.858, 2.805, 0.0], [-4.858, 2.805, 0.0], [3.315, 1.727, 42.386]], "species": ["B", "B", "B", "B", "B", "B", "Gd", "Gd", "Gd", "O", "O", "O", "Gd", "Gd", "O", "O", "O", "Zn", "Zn", "Zn", "O", "O", "O", "Zn", "Zn", "Zn", "Zn", "Zn", "Zn", "O", "O", "O", "Zn", "Zn", "Zn", "O", "O", "O", "Zn", "Zn", "Zn", "O", "O", "O", "Zn", "Zn", "Zn", "O", "O", "O", "Zn", "Zn", "Zn", "O", "O", "O", "Zn", "Zn", "Zn", "O", "O", "O", "Zn", "Zn", "O", "Gd", "Zn", "O", "O", "O", "Gd", "Gd", "Gd", "B", "B", "B", "B", "B", "B", "Gd", "Gd", "Gd", "B", "B", "B", "B", "B", "B", "Gd", "Gd", "Gd"], "cartesian_positions_angstrom": [[1.593, 1.401, -18.099], [-0.01, 4.206, -18.098], [-1.638, 1.389, -18.098], [-1.637, 3.269, -18.104], [-0.018, 0.465, -18.083], [1.6, 3.272, -18.086], [-0.041, 2.354, -16.176], [-3.23, 2.348, -16.176], [3.213, 2.302, -16.18], [-1.655, 1.267, -14.675], [-4.765, 1.441, -14.674], [1.495, 1.463, -14.666], [1.593, 3.268, -13.069], [-0.035, 0.45, -13.227], [-3.901, 2.009, -11.669], [0.54, 1.949, -11.71], [-1.612, 0.206, -11.673], [-1.297, 1.853, -10.669], [1.872, 0.882, -10.764], [-0.614, 4.216, -10.674], [1.462, 1.273, -8.83], [-0.138, 4.222, -8.699], [-1.579, 1.309, -8.702], [-0.002, 2.328, -7.939], [-3.266, 2.184, -8.448], [-1.834, -0.569, -7.999], [-1.521, 2.866, -5.631], [-0.002, 0.043, -5.265], [1.638, 2.774, -5.777], [1.68, 0.914, -4.918], [-1.64, 0.985, -4.934], [0.087, 3.767, -4.892], [1.619, 0.935, -2.929], [-1.619, 0.935, -2.929], [0.0, 3.74, -2.929], [-1.619, 2.805, -2.296], [0.0, 0.0, -2.296], [1.619, 2.805, -2.296], [-1.619, 2.805, -0.316], [0.0, 0.0, -0.316], [1.619, 2.805, -0.316], [1.619, 0.935, 0.316], [-1.619, 0.935, 0.316], [0.0, 3.74, 0.316], [1.619, 0.935, 2.296], [-1.619, 0.935, 2.296], [0.0, 3.74, 2.296], [-1.619, 2.805, 2.929], [0.0, 0.0, 2.929], [1.619, 2.805, 2.929], [-1.611, 2.808, 4.908], [0.007, -0.01, 4.912], [1.61, 2.806, 4.887], [1.625, 0.946, 5.518], [-1.628, 0.927, 5.506], [0.01, 3.731, 5.552], [3.211, 3.716, 7.465], [1.632, 0.967, 7.489], [0.014, 3.73, 7.54], [-4.846, 2.82, 8.026], [-1.634, 2.788, 8.056], [1.634, 2.798, 8.277], [-0.166, 0.259, 10.004], [-1.498, 2.472, 10.021], [-0.338, 3.98, 10.464], [1.485, 2.914, 10.557], [-3.172, 2.908, 11.753], [1.686, 3.105, 12.885], [0.203, 0.324, 13.095], [-1.706, 3.116, 13.125], [0.051, 4.013, 14.163], [-1.554, 1.203, 14.196], [1.676, 1.296, 14.481], [-3.182, 2.178, 16.287], [0.03, 2.205, 16.305], [3.326, 2.2, 16.304], [1.675, 3.155, 16.285], [0.048, 0.305, 16.305], [-1.55, 3.113, 16.309], [1.677, 1.263, 18.277], [-1.567, 1.254, 18.293], [0.065, 4.059, 18.296], [0.06, 0.308, 20.285], [1.678, 3.107, 20.286], [-1.564, 3.112, 20.285], [-3.18, 2.212, 20.289], [3.295, 2.205, 20.289], [0.06, 2.204, 20.289], [1.677, 1.257, 22.288], [-1.561, 1.256, 22.282], [0.058, 4.061, 22.282]]}}], "notes_on_the_results": {"notes": ["in cell 1 the two interfaces together hold much more O than the semiconductor's formula gives, as the search could add and remove atoms; a real contact with less O to draw on could have another barrier", "at electron barriers under 0.37 eV the Fermi level is inside r²SCAN's own conduction band, whose electrons may hold the barrier up", "in its cell the two crystals have mixed, so the interface isn't abrupt: the barrier there is that of the mixed layer found, and not of the contact's own crystal and face, and the interface energy includes the heat of that reaction, as far as this thin cell and short search let it go", "the search could add or remove atoms at the chemical potentials given, as if from a reservoir, and the interface energy includes what that gained; had the two crystals been their only source, with pure elements left over, the same cells would give −1.04 J/m², or less if those elements reacted in turn"]}, "run_times": ["structure search with the learned potential PET-MAD, 2 runs (91 to 205 atoms): 469 to 1,400 s each on 16 vCPUs (AMD EPYC).", "r²SCAN relaxation in our DFT code (91 atoms): 547 s on 16 vCPUs (AMD EPYC).", "r²SCAN single point in our DFT code (91 atoms): 520 s on 16 vCPUs (Intel Xeon)."]}